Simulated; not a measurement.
{"formula": "Ba2SmInTe5", "space_group": "Cmc2_1", "property": "effective masses", "method": {"name": "r²SCAN+rVV10 without spin–orbit coupling or phonons, as the bare bands' conductivity masses, averaged over each edge's carriers at 300 K", "program": "Our DFT code and BoltzTraP2 26.3.1", "known_error": "We have no test with 4f electrons in the core, and in our tests against HSE06 with spin–orbit coupling, r²SCAN's mean masses were 8% off for the electrons of 12 semiconductors and 13% off for the holes of nine, which were mostly too light."}, "notes": ["A carrier's mass is the harmonic mean over directions.", "The distance to the next band is the least at one k-point, among the states within 0.1 eV of the edge.", "Spin–orbit coupling on its heavy atoms can change the masses markedly.", "Real 4f levels, which are left out, can lie within the gap, and then take the place of a band edge.", "The remaining notes are on the crystal's structure and ground state.", "Sm is calculated as trivalent, with its 4f electrons held in the core, so their moment and levels are left out. Its PAW file is pslibrary's, regenerated with an added f projector that was set by agreement with VASP.", "Sm's empty 4f level may really lie below the conduction band, and narrow the gap.", "Without spin–orbit coupling, a narrow gap in r²SCAN+rVV10 of a compound of Sb, Te, Hg or Tl can be too wide as well as too narrow.", "With spin–orbit coupling a gap in r²SCAN+rVV10 is usually too narrow, so it needn't be nearer the real one than the gap without.", "The ground state's values with spin–orbit coupling are our DFT code's without it, plus the changes that VASP finds in r²SCAN, since our DFT code can't add it with our PAW files that hold 4f electrons in the core."], "caution": "The crystal's structure or ground state is in some doubt; see the notes after the results.", "values": {"electron_mass_mₑ": 0.26, "electron_masses_by_direction_mₑ": {"along a": 0.15, "along c": 0.26, "along b": 1.0}, "electron_density_of_states_mass_mₑ": 0.3, "effective_density_of_conduction_states_at_300_K_per_cm3": 4.1e+18, "conduction_bottom_at": "Γ", "distance_to_the_next_conduction_band_eV": 0.34, "hole_mass_mₑ": 0.76, "hole_masses_by_direction_mₑ": {"along b": 0.36, "along a": 1.5, "along c": 2.0}, "hole_density_of_states_mass_mₑ": 0.97, "effective_density_of_valence_states_at_300_K_per_cm3": 2.4e+19, "valence_top_at": "Γ", "distance_to_the_next_valence_band_eV": 0.0}, "structure": {"cell": {"a": 4.571, "b": 20.313, "c": 14.19}, "sites": [["Ba", "4a", 0, 0.1186, 0], ["Ba", "4a", 0, 0.1292, 0.3657], ["Sm", "4a", 0, 0.2091, 0.6646], ["In", "4a", 0, 0.4437, 0.2482], ["Te", "4a", 0, 0.0474, 0.6315], ["Te", "4a", 0, 0.2923, 0.018], ["Te", "4a", 0, 0.3107, 0.3204], ["Te", "4a", 0, 0.358, 0.6808], ["Te", "4a", 0, 0.4959, 0.9205]], "relaxed_in": "r²SCAN+rVV10", "starting_structure": "a measured one from the Crystallography Open Database"}, "ground_state": {"method": "r²SCAN+rVV10", "program": "our DFT code", "energy_above_hull_meV_per_atom": 0, "magnetic_order_without_4f_moments": "none"}, "notes_on_the_results": {"notes": ["The remaining notes are on the crystal's structure and ground state.", "The ground state's band edges weren't searched for again with spin–orbit coupling, so its gap with that may be too wide."]}, "run_times": {"this_property": ["Our DFT code, r²SCAN+rVV10 single point with band energies, 6 runs (18 atoms, 20 k-points): from 27 s (bands at 26 k-points) to 2.4 min (bands at 320 k-points) on 16 vCPUs (AMD EPYC), summing to 9.2 min.", "BoltzTraP2, band interpolation and Boltzmann transport (18 atoms, 6 bands, 442 irreducible k-points): 8 s on 4 vCPUs (AMD EPYC).", "Together these used 2.5 vCPU-hours."]}}